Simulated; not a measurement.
{"formula": "Ca3(PO4)2", "space_group": "P2_1/c", "property": "band gap", "method": {"name": "HSE06, without phonons or spin–orbit coupling, but for the values that name the coupling", "program": "dft"}, "notes": ["Coordinates of k are in the reciprocal axes of the conventional cell."], "caution": "The crystal's structure or ground state is in some doubt; see the notes after the results.", "structure": {"cell": {"a": 5.448, "b": 9.388, "c": 9.573, "beta": 123.76}, "sites": [["Ca", "2a", 0, 0, 0], ["Ca", "4e", 0.0655, 0.1449, 0.6356], ["P", "4e", 0.3161, 0.6928, 0.2926], ["O", "4e", 0.1614, 0.5909, 0.1404], ["O", "4e", 0.2012, 0.6531, 0.7373], ["O", "4e", 0.2378, 0.649, 0.4188], ["O", "4e", 0.35, 0.1848, 0.1273]], "relaxed_in": "r²SCAN", "starting_structure": "a guess, made by putting other elements into another crystal's structure, and relaxing or resizing it with learned potentials"}, "values": {"band_gap_eV": 6.36, "gap_type": "direct", "valence_top_at": "Γ", "conduction_bottom_at": "Γ", "least_direct_gap_eV": 6.36, "band_gap_with_spin_orbit_eV": 6.36}, "ground_state": {"method": "r²SCAN", "program": "dft", "energy_above_hull_meV_per_atom": 56, "band_gap_eV": 5.24, "magnetic_order": "none"}, "notes_on_the_results": {"notes": ["The valence bands are as high at a point near k = (0, 0.04, 0.16), to within 0.01 eV.", "Spin–orbit coupling doesn't change the gap in r²SCAN on this structure, and so is taken not to change HSE06's.", "The remaining notes are on the crystal's structure and ground state.", "The crystal lies 56 meV per atom above another structure of this formula, one from the Materials Project in space group R3.", "Another structure of this formula, a measured one (COD 9005865) in space group R-3m, lies 41 meV per atom below the crystal."], "on_the_method": {"known_error": "In our tests on 19 crystals other than halides to which it gave over 6 eV, HSE06 missed the measured gap, mostly an edge of absorption, by 0.65 eV on average, and was usually too narrow."}}, "run_times": {"this_property": ["HSE06 single point with band energies (26 atoms, 12 k-points, bands at 7 k-points): 22 s on 16 vCPUs (AMD EPYC).", "r²SCAN+SOC single point with band energies (26 atoms, 24 k-points, with a search for the band edges over many further k-points): 24 s on 16 vCPUs (AMD EPYC).", "Together these used 12 vCPU-minutes.", "Of these, the runs added for a study of the band edges with spin–orbit coupling (methods run: r²SCAN+SOC) used 6.4 vCPU-minutes.", "A calculation may also rest on runs that weren't added for it."]}}